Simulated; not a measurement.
{"material": "amorphous Mg₀.₇Ga₀.₃O₁.₁₅ on 3C-SiC", "family": "amorphous insulators on silicon, germanium and other cubic channels", "design": {"channel": "3C-SiC", "host": "Mg", "guest": "Ga", "share": 0.3, "nitrogen": 0}, "what": "one cell of amorphous Mg₀.₇Ga₀.₃O₁.₁₅", "formula": "Ga18Mg42O69", "method": "Quenched from the melt with the learned potential PET-MAD, which also gave the vibrations, and relaxed with its cell in r²SCAN (our DFT code). The gap with vibrations is from one snapshot, so its difference from the gap at rest is noisy. A gap is at Γ. It passes over one filled level for every 20 anions, and up to as many empty ones that are spread over fewer than ten atoms. The optical permittivity is from r²SCAN in VASP.", "check_against_measurements": {"summary": "This method failed its check, against internal photoemission from one group on 12 channels and photoemission from seven groups on silicon. Between channels, a change in the insulator's conduction edge over the channel's valence edge was 0.68 eV off (root mean square), where 0.5 was allowed and predicting no change gives 0.70. A change of insulator was 0.69 eV off for electrons, against 0.64, and 0.87 for holes, against 0.92. Without silica, both were about twice as far off as predicting no change. Against internal photoemission, the conduction edges of insulators other than silica lay 0.5 eV too low on silicon, on average, and 0.5 eV too high on germanium. Barriers for holes were 0.7 eV too high on average, and Al₂O₃'s and HfO₂'s on silicon 0.9 to 2.3 eV too high. Nine of the alloy channels weren't compared, SiGe among them. The channel's gap, which the barrier for electrons subtracts, is unchecked, as are the density, the permittivity and the bonds.", "properties": {}}, "caveats": ["By our own rule, a cell is partly crystallised if its cations' strongest Bragg peak is over half a perfect crystal's. Glassy ones have 0.15 to 0.4 of it, and some lie between.", "The hybrid's gaps of these glasses can miss those of real films by about 2 eV either way. Silica's is 9.9 eV against a measured 8.9 (Afanas'ev and Stesmans, 2000)."], "quench_ps": 13.8, "partly_crystallised": false, "density_g_cm3": 3.624, "optical_permittivity_zz": 3.01, "gap_ev": {"r2scan": 3.003, "hse06": 4.057, "dielectric_dependent_pbe0": 5.579, "dielectric_dependent_pbe0_with_vibrations": 5.313}, "cations": {"Ga": {"anions_around": 4.222, "median_bond_angstrom": 1.867}, "Mg": {"anions_around": 4.548, "median_bond_angstrom": 2.018}}, "largest_force_left_ev_angstrom": 0.022, "structure_from_learned_potential": {"lattice_angstrom": [[11.574, 0.0, 0.0], [0.0, 11.574, 0.0], [0.0, 0.0, 11.574]], "sites_fractional": [["Mg", 0.3116, 0.2372, 0.3762], ["O", 0.2719, 0.8579, 0.4994], ["O", 0.9174, 0.8044, 0.2659], ["O", 0.1116, 0.4257, 0.5983], ["Ga", 0.5158, 0.4631, 0.9998], ["O", 0.13, 0.1354, 0.1385], ["O", 0.6276, 0.488, 0.3641], ["Mg", 0.5336, 0.338, 0.7285], ["O", 0.8673, 0.0893, 0.3145], ["Ga", 0.9028, 0.721, 0.5864], ["Mg", 0.4799, 0.9708, 0.2569], ["Mg", 0.1229, 0.5571, 0.6987], ["Mg", 0.0091, 0.1575, 0.7677], ["Mg", 0.8622, 0.6244, 0.0244], ["Ga", 0.124, 0.7584, 0.1213], ["Ga", 0.3068, 0.7051, 0.5108], ["O", 0.2609, 0.1699, 0.5362], ["O", 0.2613, 0.6786, 0.0998], ["Ga", 0.7598, 0.1435, 0.8799], ["Mg", 0.7746, 0.8537, 0.8237], ["O", 0.9618, 0.3325, 0.169], ["O", 0.2885, 0.2719, 0.2061], ["O", 0.1339, 0.3276, 0.9793], ["O", 0.1624, 0.459, 0.1768], ["Ga", 0.5542, 0.0588, 0.0265], ["Mg", 0.6179, 0.6217, 0.4593], ["O", 0.4552, 0.6351, 0.5089], ["Mg", 0.6768, 0.3298, 0.4023], ["O", 0.242, 0.2464, 0.7689], ["O", 0.0811, 0.071, 0.8936], ["O", 0.4748, 0.1675, 0.6464], ["Ga", 0.7296, 0.5378, 0.6529], ["O", 0.6933, 0.6706, 0.7305], ["O", 0.0069, 0.5434, 0.3719], ["Mg", 0.064, 0.7047, 0.3712], ["Mg", 0.2826, 0.7042, 0.8127], ["O", 0.2719, 0.6348, 0.6489], ["O", 0.5932, 0.4024, 0.1235], ["O", 0.3025, 0.3918, 0.4489], ["O", 0.9711, 0.6283, 0.7002], ["Ga", 0.9865, 0.7546, 0.7973], ["Mg", 0.7695, 0.2706, 0.632], ["O", 0.1481, 0.808, 0.2678], ["O", 0.9136, 0.1945, 0.6359], ["O", 0.3793, 0.4187, 0.7126], ["O", 0.8167, 0.4205, 0.7003], ["Mg", 0.2744, 0.4044, 0.8538], ["O", 0.6722, 0.2385, 0.7736], ["Mg", 0.1759, 0.5477, 0.0238], ["O", 0.6943, 0.1382, 0.0263], ["O", 0.8917, 0.0177, 0.0726], ["O", 0.2886, 0.9964, 0.7538], ["Mg", 0.7606, 0.381, 0.8551], ["O", 0.5847, 0.9024, 0.6288], ["Mg", 0.6503, 0.8791, 0.4704], ["O", 0.3626, 0.4317, 0.0007], ["Mg", 0.8422, 0.5152, 0.3963], ["Mg", 0.3919, 0.9721, 0.8816], ["O", 0.8344, 0.4586, 0.9919], ["O", 0.4177, 0.5391, 0.2571], ["Mg", 0.6152, 0.7846, 0.0418], ["Mg", 0.5203, 0.1477, 0.4813], ["Mg", 0.1553, 0.4754, 0.4333], ["O", 0.8872, 0.2392, 0.8852], ["O", 0.8146, 0.5567, 0.2256], ["O", 0.8849, 0.8408, 0.695], ["Mg", 0.9755, 0.3359, 0.5578], ["Mg", 0.5776, 0.5529, 0.2108], ["O", 0.6202, 0.8094, 0.8779], ["O", 0.8395, 0.3585, 0.452], ["Mg", 0.5636, 0.2598, 0.2108], ["Mg", 0.7687, 0.4028, 0.1457], ["O", 0.0802, 0.881, 0.0315], ["Mg", 0.8015, 0.1269, 0.1593], ["O", 0.498, 0.2761, 0.371], ["Mg", 0.3294, 0.4313, 0.1691], ["Mg", 0.1343, 0.8848, 0.6036], ["O", 0.7882, 0.6233, 0.5213], ["Ga", 0.4321, 0.557, 0.6535], ["Mg", 0.3694, 0.8139, 0.0819], ["Ga", 0.0429, 0.041, 0.0463], ["O", 0.0107, 0.7957, 0.5004], ["O", 0.8897, 0.7648, 0.9207], ["O", 0.5926, 0.016, 0.3823], ["O", 0.8062, 0.9539, 0.4914], ["Mg", 0.312, 0.6721, 0.2654], ["O", 0.6825, 0.1896, 0.5108], ["O", 0.461, 0.6707, 0.7682], ["Ga", 0.1071, 0.1185, 0.5001], ["Mg", 0.9494, 0.9308, 0.3784], ["O", 0.326, 0.057, 0.3039], ["Ga", 0.2436, 0.9175, 0.3467], ["Mg", 0.2584, 0.341, 0.6069], ["O", 0.4841, 0.1269, 0.1525], ["O", 0.2207, 0.6314, 0.4019], ["Mg", 0.1759, 0.9247, 0.8759], ["Mg", 0.9633, 0.3449, 0.9875], ["O", 0.0599, 0.2519, 0.4265], ["Mg", 0.4526, 0.4504, 0.401], ["O", 0.5577, 0.6213, 0.0398], ["O", 0.5316, 0.0525, 0.873], ["O", 0.3736, 0.8342, 0.2603], ["O", 0.6607, 0.7487, 0.3543], ["O", 0.7635, 0.7517, 0.1017], ["O", 0.3101, 0.0692, 0.0018], ["O", 0.7699, 0.0213, 0.7797], ["O", 0.5962, 0.4512, 0.863], ["Ga", 0.3213, 0.1284, 0.6817], ["Ga", 0.5682, 0.7846, 0.7266], ["Ga", 0.3103, 0.1198, 0.1525], ["O", 0.1068, 0.9966, 0.3992], ["Mg", 0.2083, 0.1788, 0.9212], ["O", 0.0247, 0.633, 0.0863], ["O", 0.1312, 0.8047, 0.7657], ["Mg", 0.9029, 0.8514, 0.0817], ["O", 0.3193, 0.8301, 0.9228], ["O", 0.5843, 0.4736, 0.6114], ["O", 0.1922, 0.5561, 0.8564], ["O", 0.7335, 0.2637, 0.2473], ["O", 0.5217, 0.9111, 0.0925], ["Ga", 0.131, 0.3003, 0.1453], ["Ga", 0.7844, 0.721, 0.2573], ["O", 0.0598, 0.0353, 0.633], ["Mg", 0.5997, 0.0664, 0.7216], ["Ga", 0.7444, 0.0796, 0.4127], ["Mg", 0.5979, 0.6249, 0.8685], ["Mg", 0.8827, 0.0083, 0.6368], ["Mg", 0.9191, 0.2567, 0.3298], ["Mg", 0.0011, 0.5095, 0.2082]]}, "structure_after_r2scan": {"lattice_angstrom": [[11.834, -0.079, 0.134], [-0.079, 11.335, -0.162], [0.134, -0.162, 11.551]], "sites_fractional": [["Mg", 0.3187, 0.2285, 0.3714], ["O", 0.2695, 0.8607, 0.4973], ["O", 0.9036, 0.8195, 0.2463], ["O", 0.1171, 0.4203, 0.6023], ["Ga", 0.5109, 0.4716, 0.0045], ["O", 0.122, 0.1359, 0.1356], ["O", 0.6145, 0.4825, 0.3598], ["Mg", 0.5384, 0.342, 0.7264], ["O", 0.861, 0.0926, 0.3107], ["Ga", 0.9044, 0.7243, 0.584], ["Mg", 0.4738, 0.9661, 0.256], ["Mg", 0.1309, 0.5597, 0.6975], ["Mg", 0.0052, 0.1529, 0.7674], ["Mg", 0.8709, 0.6196, 0.0106], ["Ga", 0.1217, 0.7517, 0.1194], ["Ga", 0.3139, 0.7072, 0.5117], ["O", 0.2646, 0.1636, 0.5353], ["O", 0.2544, 0.6676, 0.0924], ["Ga", 0.7607, 0.1414, 0.8772], ["Mg", 0.7782, 0.8469, 0.8202], ["O", 0.9608, 0.3293, 0.1755], ["O", 0.2816, 0.2697, 0.2055], ["O", 0.1255, 0.3382, 0.9871], ["O", 0.1601, 0.4608, 0.1885], ["Ga", 0.5557, 0.0599, 0.0231], ["Mg", 0.6213, 0.6118, 0.4655], ["O", 0.459, 0.6365, 0.5078], ["Mg", 0.6763, 0.3309, 0.4019], ["O", 0.249, 0.2481, 0.7724], ["O", 0.0792, 0.0702, 0.8928], ["O", 0.4773, 0.1706, 0.6476], ["Ga", 0.7324, 0.5439, 0.6602], ["O", 0.6997, 0.6818, 0.7392], ["O", 0.0146, 0.5341, 0.381], ["Mg", 0.0792, 0.6933, 0.3903], ["Mg", 0.2848, 0.7045, 0.8187], ["O", 0.2802, 0.6417, 0.6527], ["O", 0.5911, 0.419, 0.1248], ["O", 0.3032, 0.3852, 0.4473], ["O", 0.9846, 0.6352, 0.6892], ["Ga", 0.9944, 0.7639, 0.7925], ["Mg", 0.7725, 0.273, 0.6286], ["O", 0.1473, 0.7881, 0.271], ["O", 0.9118, 0.1918, 0.6361], ["O", 0.3872, 0.4203, 0.7056], ["O", 0.8163, 0.4265, 0.7071], ["Mg", 0.2876, 0.4087, 0.8466], ["O", 0.6742, 0.2406, 0.7737], ["Mg", 0.1656, 0.5316, 0.0197], ["O", 0.6933, 0.1399, 0.0236], ["O", 0.883, 0.0186, 0.0625], ["O", 0.2939, 0.9913, 0.7445], ["Mg", 0.7564, 0.3821, 0.8597], ["O", 0.5827, 0.9034, 0.6258], ["Mg", 0.6476, 0.8734, 0.4647], ["O", 0.3642, 0.4245, 0.9973], ["Mg", 0.8555, 0.5157, 0.4081], ["Mg", 0.3896, 0.9755, 0.878], ["O", 0.8308, 0.4529, 0.9986], ["O", 0.4078, 0.5377, 0.2558], ["Mg", 0.6233, 0.7918, 0.0477], ["Mg", 0.5213, 0.146, 0.4809], ["Mg", 0.1578, 0.4596, 0.4299], ["O", 0.8883, 0.2354, 0.8842], ["O", 0.8268, 0.5523, 0.2437], ["O", 0.8943, 0.846, 0.696], ["Mg", 0.9788, 0.3357, 0.5618], ["Mg", 0.5639, 0.5707, 0.2215], ["O", 0.6234, 0.8194, 0.8846], ["O", 0.8389, 0.3563, 0.4586], ["Mg", 0.5599, 0.2682, 0.2079], ["Mg", 0.759, 0.4136, 0.1542], ["O", 0.0777, 0.881, 0.0404], ["Mg", 0.7963, 0.1305, 0.1571], ["O", 0.4937, 0.2687, 0.3696], ["Mg", 0.3222, 0.4294, 0.1642], ["Mg", 0.1791, 0.9125, 0.6414], ["O", 0.7867, 0.6245, 0.5259], ["Ga", 0.4365, 0.5634, 0.6524], ["Mg", 0.3865, 0.7805, 0.0744], ["Ga", 0.0322, 0.0434, 0.0453], ["O", 0.9881, 0.7964, 0.4782], ["O", 0.8947, 0.764, 0.9159], ["O", 0.5908, 0.011, 0.3783], ["O", 0.7997, 0.9531, 0.4881], ["Mg", 0.2957, 0.6653, 0.2624], ["O", 0.6789, 0.1915, 0.5105], ["O", 0.4669, 0.677, 0.77], ["Ga", 0.1119, 0.1161, 0.4947], ["Mg", 0.9483, 0.9273, 0.3715], ["O", 0.3238, 0.0521, 0.2936], ["Ga", 0.2391, 0.9124, 0.3415], ["Mg", 0.2622, 0.3404, 0.6047], ["O", 0.4749, 0.1393, 0.1384], ["O", 0.226, 0.6227, 0.4122], ["Mg", 0.1831, 0.9262, 0.9045], ["Mg", 0.9566, 0.3393, 0.9966], ["O", 0.0616, 0.2527, 0.4276], ["Mg", 0.4465, 0.4482, 0.3953], ["O", 0.5285, 0.6424, 0.0432], ["O", 0.5277, 0.055, 0.8702], ["O", 0.3699, 0.8244, 0.2558], ["O", 0.6582, 0.7352, 0.3471], ["O", 0.7614, 0.7287, 0.0946], ["O", 0.2953, 0.0691, 0.9923], ["O", 0.7658, 0.0175, 0.7739], ["O", 0.5964, 0.4601, 0.8682], ["Ga", 0.3269, 0.132, 0.6816], ["Ga", 0.5727, 0.7944, 0.7327], ["Ga", 0.3102, 0.1184, 0.1443], ["O", 0.1057, 0.9984, 0.3835], ["Mg", 0.1988, 0.1879, 0.9244], ["O", 0.0224, 0.6235, 0.0817], ["O", 0.1398, 0.8116, 0.7801], ["Mg", 0.8985, 0.8494, 0.0776], ["O", 0.3253, 0.8307, 0.9287], ["O", 0.5919, 0.4821, 0.6136], ["O", 0.1971, 0.5533, 0.8538], ["O", 0.7243, 0.2675, 0.2435], ["O", 0.5278, 0.9155, 0.0978], ["Ga", 0.125, 0.3, 0.1535], ["Ga", 0.7877, 0.7145, 0.2538], ["O", 0.0656, 0.0383, 0.6304], ["Mg", 0.6019, 0.0705, 0.7198], ["Ga", 0.7404, 0.0775, 0.4103], ["Mg", 0.5937, 0.635, 0.8727], ["Mg", 0.8836, 0.0072, 0.6291], ["Mg", 0.9235, 0.2555, 0.3338], ["Mg", 0.9986, 0.5099, 0.2137]]}, "run_times": ["r²SCAN and HSE06 on the channel's crystal in our DFT code (8 atoms): 9 s on 16 vCPUs (AMD EPYC).", "melt, quench and vibrations of the glass with PET-MAD, 6 runs (129 atoms): 2,548 to 2,621 s each on 4 vCPUs (AMD EPYC).", "r²SCAN relaxation of the glass in our DFT code, 6 runs (129 atoms): 105 to 604 s each on 16 vCPUs (AMD EPYC, Intel Xeon).", "levels of the glass in our DFT code, once with HSE06 and twice with dielectric-dependent PBE0, 6 runs (129 atoms): 422 to 652 s each on 16 vCPUs (AMD EPYC, Intel Xeon).", "melt and quench of the insulator on the channel with PET-MAD, 10 runs (251 atoms): 547 to 1,607 s each on 16 vCPUs (AMD EPYC, Intel Xeon).", "r²SCAN relaxation of the stack in our DFT code, 10 runs (251 atoms): 83 to 375 s each on 16 vCPUs (AMD EPYC, Intel Xeon)."]}